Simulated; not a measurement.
{"material": "amorphous Nb₀.₉Mg₀.₁O₁.₄₃N₀.₆₁ on GaN", "family": "amorphous insulators on GaN and silicon carbide", "design": {"channel": "GaN", "host": "Nb", "guest": "Mg", "share": 0.1, "nitrogen": 0.3}, "what": "one periodic stack of amorphous Nb₀.₉Mg₀.₁O₁.₄₃N₀.₆₁ and GaN(0001), with two interfaces", "formula": "Ga120Mg4Nb33H18N145O58", "method": "Quenched from the melt with the learned potential PET-MAD, and partly relaxed in r²SCAN with the channel's inner planes held. The barriers use this stack's line-up, HSE06 edges for the channel, and dielectric-dependent PBE0 edges for the vibrating glass. The channel is two mirrored halves, whose backs are capped with hydrogen and face each other across a gap.", "check_against_measurements": {"summary": "Barriers for holes were compared with 18 photoemission values from three groups, mostly of simple oxides on GaN. A change of insulator within one group's values was 0.63 eV off, against 1.03 eV for predicting no change, but among the metal oxides alone it was hardly better than predicting no change. Barriers for electrons failed the same check (1.6 eV off, no better than no change), and oxynitrides, the interface's own dipole and the other properties are unchecked.", "properties": {"barrier for holes": {"bar": "missed, with an error in a change of 0.63 eV, where 0.5 was allowed and predicting no change gives 1.03", "least_change_taken_as_resolved": "0.65 eV"}}, "failed": {"barrier for electrons": "an error in a change of 1.63 eV, against a bar of 0.50 and 1.60 for predicting no change"}}, "known_limit": "Against 12 measured cases on GaN and SiC, ten of this method's conduction edges were within about 0.8 eV, as often high as low. MgO's was about 3 eV too low, and that of an oxide of Al and Ti 1.5 eV too high. So a change in the barrier for electrons between insulators was no better than predicting none.", "caveats": ["By our own rule, a cell is partly crystallised if its cations' strongest Bragg peak is over half a perfect crystal's. Glassy ones have 0.15 to 0.4 of it, and some lie between.", "The hybrid's gaps of these glasses can miss those of real films by about 2 eV either way. Silica's is 9.9 eV against a measured 8.9 (Afanas'ev and Stesmans, 2000), and MgO's barriers on GaN are 2.3 eV for holes and 0.1 for electrons, against a measured 1.2 and 2.8 (Supardan and colleagues, 2019)."], "quench_ps": 13.8, "partly_crystallised": false, "strongest_bragg_peak_of_the_cations": 0.335, "barriers_ev": {"electrons": 0.31, "holes": -0.179}, "r2scan_gap_at_one_k_point_ev": 1.973, "largest_force_left_ev_angstrom": 0.404, "structure_from_learned_potential": {"lattice_angstrom": [[9.567, 5.524, 0.0], [-9.567, 5.524, 0.0], [0.0, 0.0, 47.805]], "sites_fractional": [["Ga", 0.002, 0.5058, 0.5864], ["Ga", 0.1696, 0.8397, 0.5849], ["Ga", 0.9997, 0.0043, 0.588], ["Ga", 0.1702, 0.3369, 0.5843], ["Ga", 0.3325, 0.6684, 0.584], ["Ga", 0.3349, 0.1691, 0.5875], ["Ga", 0.5024, 0.5054, 0.5886], ["Ga", 0.6669, 0.8385, 0.5857], ["Ga", 0.5024, 0.0062, 0.5869], ["Ga", 0.67, 0.3384, 0.5895], ["Ga", 0.8375, 0.6751, 0.5876], ["Ga", 0.8375, 0.1766, 0.5873], ["N", 0.1667, 0.6707, 0.5725], ["N", 0.3351, 0.0053, 0.573], ["N", 0.1679, 0.1672, 0.5735], ["N", 0.3384, 0.503, 0.5722], ["N", 0.5001, 0.8379, 0.5736], ["N", 0.5018, 0.337, 0.5752], ["N", 0.6685, 0.6707, 0.574], ["N", 0.835, 0.0077, 0.574], ["N", 0.6708, 0.1741, 0.5737], ["N", 0.8337, 0.5052, 0.5741], ["N", 0.0016, 0.8404, 0.5731], ["N", 0.0047, 0.3409, 0.5732], ["Ga", 0.166, 0.6667, 0.532], ["Ga", 0.3337, 0.001, 0.5324], ["Ga", 0.1669, 0.1657, 0.5326], ["Ga", 0.3348, 0.5, 0.5319], ["Ga", 0.5004, 0.8346, 0.5324], ["Ga", 0.5006, 0.3339, 0.5335], ["Ga", 0.6668, 0.6665, 0.5329], ["Ga", 0.8343, 0.0017, 0.5328], ["Ga", 0.6675, 0.1683, 0.533], ["Ga", 0.8327, 0.5003, 0.5331], ["Ga", 0.9997, 0.8342, 0.5325], ["Ga", 0.0002, 0.3343, 0.5323], ["N", 0.0, 0.5, 0.5192], ["N", 0.1667, 0.8333, 0.5192], ["N", 0.0, 0.0, 0.5192], ["N", 0.1667, 0.3333, 0.5192], ["N", 0.3333, 0.6667, 0.5192], ["N", 0.3333, 0.1667, 0.5192], ["N", 0.5, 0.5, 0.5192], ["N", 0.6667, 0.8333, 0.5192], ["N", 0.5, 0.0, 0.5192], ["N", 0.6667, 0.3333, 0.5192], ["N", 0.8333, 0.6667, 0.5192], ["N", 0.8333, 0.1667, 0.5192], ["Ga", 0.0, 0.5, 0.4783], ["Ga", 0.1667, 0.8333, 0.4783], ["Ga", 0.0, 0.0, 0.4783], ["Ga", 0.1667, 0.3333, 0.4783], ["Ga", 0.3333, 0.6667, 0.4783], ["Ga", 0.3333, 0.1667, 0.4783], ["Ga", 0.5, 0.5, 0.4783], ["Ga", 0.6667, 0.8333, 0.4783], ["Ga", 0.5, 0.0, 0.4783], ["Ga", 0.6667, 0.3333, 0.4783], ["Ga", 0.8333, 0.6667, 0.4783], ["Ga", 0.8333, 0.1667, 0.4783], ["N", 0.1667, 0.6667, 0.4649], ["N", 0.3333, 1.0, 0.4649], ["N", 0.1667, 0.1667, 0.4649], ["N", 0.3333, 0.5, 0.4649], ["N", 0.5, 0.8333, 0.4649], ["N", 0.5, 0.3333, 0.4649], ["N", 0.6667, 0.6667, 0.4649], ["N", 0.8333, 1.0, 0.4649], ["N", 0.6667, 0.1667, 0.4649], ["N", 0.8333, 0.5, 0.4649], ["N", 0.0, 0.8333, 0.4649], ["N", 1.0, 0.3333, 0.4649], ["Ga", 0.1667, 0.6667, 0.4239], ["Ga", 0.3333, 1.0, 0.4239], ["Ga", 0.1667, 0.1667, 0.4239], ["Ga", 0.3333, 0.5, 0.4239], ["Ga", 0.5, 0.8333, 0.4239], ["Ga", 0.5, 0.3333, 0.4239], ["Ga", 0.6667, 0.6667, 0.4239], ["Ga", 0.8333, 1.0, 0.4239], ["Ga", 0.6667, 0.1667, 0.4239], ["Ga", 0.8333, 0.5, 0.4239], ["Ga", 0.0, 0.8333, 0.4239], ["Ga", 1.0, 0.3333, 0.4239], ["N", 0.0, 0.5, 0.4105], ["N", 0.1667, 0.8333, 0.4105], ["N", 0.0, 0.0, 0.4105], ["N", 0.1667, 0.3333, 0.4105], ["N", 0.3333, 0.6667, 0.4105], ["N", 0.3333, 0.1667, 0.4105], ["N", 0.5, 0.5, 0.4105], ["N", 0.6667, 0.8333, 0.4105], ["N", 0.5, 0.0, 0.4105], ["N", 0.6667, 0.3333, 0.4105], ["N", 0.8333, 0.6667, 0.4105], ["N", 0.8333, 0.1667, 0.4105], ["Ga", 0.0, 0.5, 0.3696], ["Ga", 0.1667, 0.8333, 0.3696], ["Ga", 0.0, 0.0, 0.3696], ["Ga", 0.1667, 0.3333, 0.3696], ["Ga", 0.3333, 0.6667, 0.3696], ["Ga", 0.3333, 0.1667, 0.3696], ["Ga", 0.5, 0.5, 0.3696], ["Ga", 0.6667, 0.8333, 0.3696], ["Ga", 0.5, 0.0, 0.3696], ["Ga", 0.6667, 0.3333, 0.3696], ["Ga", 0.8333, 0.6667, 0.3696], ["Ga", 0.8333, 0.1667, 0.3696], ["N", 0.1667, 0.6667, 0.3562], ["N", 0.3333, 1.0, 0.3562], ["N", 0.1667, 0.1667, 0.3562], ["N", 0.3333, 0.5, 0.3562], ["N", 0.5, 0.8333, 0.3562], ["N", 0.5, 0.3333, 0.3562], ["N", 0.6667, 0.6667, 0.3562], ["N", 0.8333, 1.0, 0.3562], ["N", 0.6667, 0.1667, 0.3562], ["N", 0.8333, 0.5, 0.3562], ["N", 0.0, 0.8333, 0.3562], ["N", 1.0, 0.3333, 0.3562], ["H", 0.3333, 1.0, 0.3349], ["H", 0.1667, 0.1667, 0.3349], ["H", 0.3333, 0.5, 0.3349], ["H", 0.5, 0.8333, 0.3349], ["H", 0.6667, 0.6667, 0.3349], ["H", 0.6667, 0.1667, 0.3349], ["H", 0.8333, 0.5, 0.3349], ["H", 0.0, 0.8333, 0.3349], ["H", 1.0, 0.3333, 0.3349], ["Ga", 0.0026, 0.5065, 0.0002], ["Ga", 0.1667, 0.8415, 0.9994], ["Ga", 0.0012, 0.0003, 0.0065], ["Ga", 0.1659, 0.3361, 0.0008], ["Ga", 0.3309, 0.6688, 0.9986], ["Ga", 0.3406, 0.1758, 0.9997], ["Ga", 0.5018, 0.5064, 0.001], ["Ga", 0.664, 0.8313, 0.9981], ["Ga", 0.5001, 0.9999, 0.0002], ["Ga", 0.6705, 0.3388, 0.0006], ["Ga", 0.829, 0.668, 0.9997], ["Ga", 0.8341, 0.1717, 0.9998], ["N", 0.1688, 0.6747, 0.0129], ["N", 0.3366, 0.0062, 0.0137], ["N", 0.1687, 0.1696, 0.0129], ["N", 0.3326, 0.5033, 0.0131], ["N", 0.4992, 0.833, 0.0127], ["N", 0.5043, 0.3406, 0.0143], ["N", 0.6666, 0.6713, 0.0142], ["N", 0.8323, 0.0019, 0.0117], ["N", 0.6659, 0.1677, 0.0131], ["N", 0.8364, 0.5062, 0.0139], ["N", 0.9971, 0.8326, 0.0145], ["N", 0.9999, 0.3356, 0.0139], ["Ga", 0.1674, 0.6679, 0.0539], ["Ga", 0.3339, 0.0007, 0.0542], ["Ga", 0.169, 0.1686, 0.0549], ["Ga", 0.334, 0.5013, 0.0542], ["Ga", 0.4995, 0.8328, 0.0538], ["Ga", 0.501, 0.3344, 0.0546], ["Ga", 0.667, 0.6674, 0.0545], ["Ga", 0.831, 0.9998, 0.0544], ["Ga", 0.6659, 0.1667, 0.0542], ["Ga", 0.8339, 0.501, 0.0544], ["Ga", 0.9997, 0.8312, 0.0552], ["Ga", 0.9998, 0.3338, 0.0545], ["N", 0.0, 0.5, 0.0677], ["N", 0.1667, 0.8333, 0.0677], ["N", 0.0, 0.0, 0.0677], ["N", 0.1667, 0.3333, 0.0677], ["N", 0.3333, 0.6667, 0.0677], ["N", 0.3333, 0.1667, 0.0677], ["N", 0.5, 0.5, 0.0677], ["N", 0.6667, 0.8333, 0.0677], ["N", 0.5, 0.0, 0.0677], ["N", 0.6667, 0.3333, 0.0677], ["N", 0.8333, 0.6667, 0.0677], ["N", 0.8333, 0.1667, 0.0677], ["Ga", 0.0, 0.5, 0.1087], ["Ga", 0.1667, 0.8333, 0.1087], ["Ga", 0.0, 0.0, 0.1087], ["Ga", 0.1667, 0.3333, 0.1087], ["Ga", 0.3333, 0.6667, 0.1087], ["Ga", 0.3333, 0.1667, 0.1087], ["Ga", 0.5, 0.5, 0.1087], ["Ga", 0.6667, 0.8333, 0.1087], ["Ga", 0.5, 0.0, 0.1087], ["Ga", 0.6667, 0.3333, 0.1087], ["Ga", 0.8333, 0.6667, 0.1087], ["Ga", 0.8333, 0.1667, 0.1087], ["N", 0.1667, 0.6667, 0.122], ["N", 0.3333, 1.0, 0.122], ["N", 0.1667, 0.1667, 0.122], ["N", 0.3333, 0.5, 0.122], ["N", 0.5, 0.8333, 0.122], ["N", 0.5, 0.3333, 0.122], ["N", 0.6667, 0.6667, 0.122], ["N", 0.8333, 1.0, 0.122], ["N", 0.6667, 0.1667, 0.122], ["N", 0.8333, 0.5, 0.122], ["N", 0.0, 0.8333, 0.122], ["N", 1.0, 0.3333, 0.122], ["Ga", 0.1667, 0.6667, 0.163], ["Ga", 0.3333, 1.0, 0.163], ["Ga", 0.1667, 0.1667, 0.163], ["Ga", 0.3333, 0.5, 0.163], ["Ga", 0.5, 0.8333, 0.163], ["Ga", 0.5, 0.3333, 0.163], ["Ga", 0.6667, 0.6667, 0.163], ["Ga", 0.8333, 1.0, 0.163], ["Ga", 0.6667, 0.1667, 0.163], ["Ga", 0.8333, 0.5, 0.163], ["Ga", 0.0, 0.8333, 0.163], ["Ga", 1.0, 0.3333, 0.163], ["N", 0.0, 0.5, 0.1764], ["N", 0.1667, 0.8333, 0.1764], ["N", 0.0, 0.0, 0.1764], ["N", 0.1667, 0.3333, 0.1764], ["N", 0.3333, 0.6667, 0.1764], ["N", 0.3333, 0.1667, 0.1764], ["N", 0.5, 0.5, 0.1764], ["N", 0.6667, 0.8333, 0.1764], ["N", 0.5, 0.0, 0.1764], ["N", 0.6667, 0.3333, 0.1764], ["N", 0.8333, 0.6667, 0.1764], ["N", 0.8333, 0.1667, 0.1764], ["Ga", 0.0, 0.5, 0.2173], ["Ga", 0.1667, 0.8333, 0.2173], ["Ga", 0.0, 0.0, 0.2173], ["Ga", 0.1667, 0.3333, 0.2173], ["Ga", 0.3333, 0.6667, 0.2173], ["Ga", 0.3333, 0.1667, 0.2173], ["Ga", 0.5, 0.5, 0.2173], ["Ga", 0.6667, 0.8333, 0.2173], ["Ga", 0.5, 0.0, 0.2173], ["Ga", 0.6667, 0.3333, 0.2173], ["Ga", 0.8333, 0.6667, 0.2173], ["Ga", 0.8333, 0.1667, 0.2173], ["N", 0.1667, 0.6667, 0.2307], ["N", 0.3333, 1.0, 0.2307], ["N", 0.1667, 0.1667, 0.2307], ["N", 0.3333, 0.5, 0.2307], ["N", 0.5, 0.8333, 0.2307], ["N", 0.5, 0.3333, 0.2307], ["N", 0.6667, 0.6667, 0.2307], ["N", 0.8333, 1.0, 0.2307], ["N", 0.6667, 0.1667, 0.2307], ["N", 0.8333, 0.5, 0.2307], ["N", 0.0, 0.8333, 0.2307], ["N", 1.0, 0.3333, 0.2307], ["H", 0.3333, 1.0, 0.252], ["H", 0.1667, 0.1667, 0.252], ["H", 0.3333, 0.5, 0.252], ["H", 0.5, 0.8333, 0.252], ["H", 0.6667, 0.6667, 0.252], ["H", 0.6667, 0.1667, 0.252], ["H", 0.8333, 0.5, 0.252], ["H", 0.0, 0.8333, 0.252], ["H", 1.0, 0.3333, 0.252], ["N", 0.6829, 0.1851, 0.6715], ["O", 0.3864, 0.0476, 0.6807], ["O", 0.1318, 0.4444, 0.8063], ["O", 0.3202, 0.1672, 0.6288], ["O", 0.211, 0.3239, 0.6728], ["N", 0.5234, 0.2718, 0.8584], ["O", 0.1664, 0.3462, 0.9618], ["O", 0.3119, 0.1061, 0.7861], ["O", 0.0983, 0.6836, 0.8553], ["Nb", 0.6638, 0.4032, 0.8817], ["Nb", 0.3997, 0.62, 0.8815], ["O", 0.1613, 0.8243, 0.6236], ["O", 0.0464, 0.3647, 0.8614], ["O", 0.8246, 0.7005, 0.9622], ["N", 0.4976, 0.6538, 0.7976], ["Mg", 0.9902, 0.8026, 0.9378], ["O", 0.7672, 0.6155, 0.8003], ["Nb", 0.3587, 0.1398, 0.8787], ["Nb", 0.6797, 0.0304, 0.6922], ["O", 0.7111, 0.693, 0.6709], ["N", 0.5002, 0.0484, 0.6246], ["O", 0.9962, 0.0605, 0.8434], ["Mg", 0.4814, 0.8134, 0.9396], ["Nb", 0.3629, 0.7042, 0.7156], ["Nb", 0.7848, 0.4716, 0.8208], ["O", 0.8248, 0.1886, 0.9611], ["N", 0.2883, 0.6046, 0.8445], ["N", 0.6721, 0.0113, 0.7888], ["O", 0.3417, 0.8593, 0.7867], ["Nb", 0.548, 0.3788, 0.943], ["O", 0.824, 0.4091, 0.8563], ["Nb", 0.8376, 0.0385, 0.8197], ["N", 0.0807, 0.754, 0.6835], ["O", 0.2874, 0.4082, 0.7781], ["Nb", 0.0697, 0.3081, 0.7735], ["O", 0.2905, 0.8574, 0.7289], ["O", 0.8442, 0.5191, 0.67], ["N", 0.3313, 0.9972, 0.9076], ["Nb", 0.4962, 0.8284, 0.7861], ["N", 0.6732, 0.3562, 0.63], ["O", 0.0607, 0.8206, 0.7712], ["N", 0.4988, 0.5157, 0.6297], ["Nb", 0.8434, 0.3393, 0.6524], ["O", 0.1398, 0.0421, 0.678], ["O", 0.9328, 0.1476, 0.8929], ["Nb", 0.7105, 0.1662, 0.7649], ["N", 0.4882, 0.5682, 0.8538], ["O", 0.6404, 0.8144, 0.96], ["N", 0.3694, 0.5351, 0.7229], ["Nb", 0.4819, 0.2792, 0.7829], ["O", 0.2175, 0.1801, 0.8894], ["Mg", 0.8512, 0.2618, 0.8768], ["O", 0.6713, 0.3128, 0.7975], ["O", 0.3305, 0.7512, 0.8956], ["Nb", 0.0104, 0.6918, 0.6433], ["O", 0.3147, 0.6534, 0.9587], ["Nb", 0.643, 0.6565, 0.8267], ["Nb", 0.1588, 0.1522, 0.6473], ["Nb", 0.0917, 0.5234, 0.8396], ["O", 0.4832, 0.4033, 0.8096], ["N", 0.0115, 0.4939, 0.9612], ["O", 0.4964, 0.2644, 0.9097], ["O", 0.3125, 0.5914, 0.6764], ["Nb", 0.3269, 0.5025, 0.6435], ["O", 0.7959, 0.1442, 0.8413], ["Nb", 0.3258, 0.47, 0.8193], ["O", 0.8894, 0.579, 0.7332], ["O", 0.2396, 0.3133, 0.8403], ["N", 0.6961, 0.3652, 0.9609], ["N", 0.157, 0.5833, 0.7195], ["Nb", 0.4845, 0.5661, 0.756], ["O", 0.4729, 0.9707, 0.9609], ["Nb", 0.9847, 0.5696, 0.7038], ["O", 0.0922, 0.2886, 0.7326], ["O", 0.863, 0.2328, 0.6249], ["O", 0.1874, 0.3314, 0.6231], ["O", 0.6707, 0.6636, 0.7499], ["O", 0.7496, 0.3128, 0.9051], ["O", 0.3054, 0.6251, 0.6216], ["O", 0.8517, 0.8324, 0.9164], ["Nb", 0.5156, 0.1726, 0.6496], ["O", 0.4937, 0.3859, 0.753], ["Mg", 0.8532, 0.6841, 0.7624], ["O", 0.5225, 0.5179, 0.9622], ["Nb", 0.6932, 0.7057, 0.9317], ["N", 0.65, 0.5278, 0.9124], ["O", 0.5487, 0.7307, 0.909], ["Nb", 0.8075, 0.8654, 0.6497], ["N", 0.9846, 0.1395, 0.7894], ["Nb", 0.1659, 0.4809, 0.94], ["O", 0.5423, 0.1587, 0.7576], ["O", 0.0643, 0.7487, 0.9075], ["Nb", 0.2409, 0.9335, 0.7644], ["Nb", 0.3377, 0.0226, 0.9468], ["O", 0.7249, 0.5598, 0.8515], ["O", 0.7304, 0.098, 0.7296], ["Nb", 0.1541, 0.4114, 0.7028], ["Nb", 0.2082, 0.8163, 0.8839], ["O", 0.5085, 0.8629, 0.6932], ["O", 0.2093, 0.0294, 0.7324], ["N", 0.3791, 0.2046, 0.9608], ["N", 0.995, 0.0169, 0.6286], ["N", 0.4791, 0.7686, 0.75], ["O", 0.9917, 0.5222, 0.6261], ["N", 0.8592, 0.7052, 0.6279], ["O", 0.0098, 0.3947, 0.9155], ["N", 0.8122, 0.9925, 0.6772], ["O", 0.9639, 0.5368, 0.8101], ["N", 0.9825, 0.3918, 0.6844], ["Nb", 0.2242, 0.9456, 0.6997], ["Nb", 0.8485, 0.3435, 0.9418], ["O", 0.8978, 0.3188, 0.7675], ["O", 0.2643, 0.9752, 0.857], ["O", 0.6768, 0.8511, 0.6247], ["O", 0.5367, 0.3695, 0.6755], ["Nb", 0.6498, 0.5093, 0.6534], ["Nb", 0.0772, 0.1989, 0.8697], ["N", 0.732, 0.8446, 0.8313], ["O", 0.2801, 0.4776, 0.9056], ["N", 0.163, 0.8948, 0.9622]]}, "structure_after_r2scan": {"lattice_angstrom": [[9.567, 5.524, 0.0], [-9.567, 5.524, 0.0], [0.0, 0.0, 47.805]], "sites_fractional": [["Ga", 0.0015, 0.5007, 0.5864], ["Ga", 0.1692, 0.8349, 0.5854], ["Ga", 0.9995, 0.9996, 0.5883], ["Ga", 0.1696, 0.3323, 0.585], ["Ga", 0.332, 0.6631, 0.5852], ["Ga", 0.3342, 0.1652, 0.5876], ["Ga", 0.5029, 0.5007, 0.5887], ["Ga", 0.667, 0.834, 0.586], ["Ga", 0.5019, 0.002, 0.5872], ["Ga", 0.6696, 0.3336, 0.5896], ["Ga", 0.8378, 0.6706, 0.588], ["Ga", 0.8369, 0.1716, 0.5873], ["N", 0.1674, 0.6664, 0.5728], ["N", 0.3346, 0.0013, 0.5732], ["N", 0.1672, 0.1633, 0.5735], ["N", 0.3379, 0.4987, 0.5726], ["N", 0.4995, 0.8329, 0.5739], ["N", 0.5014, 0.3329, 0.575], ["N", 0.6689, 0.6669, 0.5741], ["N", 0.8346, 0.0031, 0.5741], ["N", 0.6704, 0.1696, 0.5737], ["N", 0.8339, 0.5013, 0.574], ["N", 0.0018, 0.8363, 0.5733], ["N", 0.0047, 0.3365, 0.5732], ["Ga", 0.1663, 0.6663, 0.5323], ["Ga", 0.3336, 0.0006, 0.5326], ["Ga", 0.1667, 0.1654, 0.5328], ["Ga", 0.3346, 0.4997, 0.5323], ["Ga", 0.5, 0.8338, 0.5327], ["Ga", 0.5005, 0.3334, 0.5336], ["Ga", 0.6669, 0.666, 0.5331], ["Ga", 0.8341, 0.0011, 0.533], ["Ga", 0.6674, 0.1679, 0.5331], ["Ga", 0.8327, 0.5, 0.5332], ["Ga", 0.9997, 0.8337, 0.5328], ["Ga", 0.0004, 0.3339, 0.5325], ["N", 0.0, 0.5, 0.5192], ["N", 0.1667, 0.8333, 0.5192], ["N", 0.0, 0.0, 0.5192], ["N", 0.1667, 0.3333, 0.5192], ["N", 0.3333, 0.6667, 0.5192], ["N", 0.3333, 0.1667, 0.5192], ["N", 0.5, 0.5, 0.5192], ["N", 0.6667, 0.8333, 0.5192], ["N", 0.5, 0.0, 0.5192], ["N", 0.6667, 0.3333, 0.5192], ["N", 0.8333, 0.6667, 0.5192], ["N", 0.8333, 0.1667, 0.5192], ["Ga", 0.0, 0.5, 0.4783], ["Ga", 0.1667, 0.8333, 0.4783], ["Ga", 0.0, 0.0, 0.4783], ["Ga", 0.1667, 0.3333, 0.4783], ["Ga", 0.3333, 0.6667, 0.4783], ["Ga", 0.3333, 0.1667, 0.4783], ["Ga", 0.5, 0.5, 0.4783], ["Ga", 0.6667, 0.8333, 0.4783], ["Ga", 0.5, 0.0, 0.4783], ["Ga", 0.6667, 0.3333, 0.4783], ["Ga", 0.8333, 0.6667, 0.4783], ["Ga", 0.8333, 0.1667, 0.4783], ["N", 0.1667, 0.6667, 0.4649], ["N", 0.3333, 1.0, 0.4649], ["N", 0.1667, 0.1667, 0.4649], ["N", 0.3333, 0.5, 0.4649], ["N", 0.5, 0.8333, 0.4649], ["N", 0.5, 0.3333, 0.4649], ["N", 0.6667, 0.6667, 0.4649], ["N", 0.8333, 1.0, 0.4649], ["N", 0.6667, 0.1667, 0.4649], ["N", 0.8333, 0.5, 0.4649], ["N", 0.0, 0.8333, 0.4649], ["N", 1.0, 0.3333, 0.4649], ["Ga", 0.1667, 0.6667, 0.4239], ["Ga", 0.3333, 1.0, 0.4239], ["Ga", 0.1667, 0.1667, 0.4239], ["Ga", 0.3333, 0.5, 0.4239], ["Ga", 0.5, 0.8333, 0.4239], ["Ga", 0.5, 0.3333, 0.4239], ["Ga", 0.6667, 0.6667, 0.4239], ["Ga", 0.8333, 1.0, 0.4239], ["Ga", 0.6667, 0.1667, 0.4239], ["Ga", 0.8333, 0.5, 0.4239], ["Ga", 0.0, 0.8333, 0.4239], ["Ga", 1.0, 0.3333, 0.4239], ["N", 0.0, 0.5, 0.4105], ["N", 0.1667, 0.8333, 0.4105], ["N", 0.0, 0.0, 0.4105], ["N", 0.1667, 0.3333, 0.4105], ["N", 0.3333, 0.6667, 0.4105], ["N", 0.3333, 0.1667, 0.4105], ["N", 0.5, 0.5, 0.4105], ["N", 0.6667, 0.8333, 0.4105], ["N", 0.5, 0.0, 0.4105], ["N", 0.6667, 0.3333, 0.4105], ["N", 0.8333, 0.6667, 0.4105], ["N", 0.8333, 0.1667, 0.4105], ["Ga", 0.0, 0.5, 0.3696], ["Ga", 0.1667, 0.8333, 0.3696], ["Ga", 0.0, 0.0, 0.3696], ["Ga", 0.1667, 0.3333, 0.3696], ["Ga", 0.3333, 0.6667, 0.3696], ["Ga", 0.3333, 0.1667, 0.3696], ["Ga", 0.5, 0.5, 0.3696], ["Ga", 0.6667, 0.8333, 0.3696], ["Ga", 0.5, 0.0, 0.3696], ["Ga", 0.6667, 0.3333, 0.3696], ["Ga", 0.8333, 0.6667, 0.3696], ["Ga", 0.8333, 0.1667, 0.3696], ["N", 0.1667, 0.6667, 0.3562], ["N", 0.3333, 1.0, 0.3562], ["N", 0.1667, 0.1667, 0.3562], ["N", 0.3333, 0.5, 0.3562], ["N", 0.5, 0.8333, 0.3562], ["N", 0.5, 0.3333, 0.3562], ["N", 0.6667, 0.6667, 0.3562], ["N", 0.8333, 1.0, 0.3562], ["N", 0.6667, 0.1667, 0.3562], ["N", 0.8333, 0.5, 0.3562], ["N", 0.0, 0.8333, 0.3562], ["N", 1.0, 0.3333, 0.3562], ["H", 0.3333, 1.0, 0.3349], ["H", 0.1667, 0.1667, 0.3349], ["H", 0.3333, 0.5, 0.3349], ["H", 0.5, 0.8333, 0.3349], ["H", 0.6667, 0.6667, 0.3349], ["H", 0.6667, 0.1667, 0.3349], ["H", 0.8333, 0.5, 0.3349], ["H", 0.0, 0.8333, 0.3349], ["H", 1.0, 0.3333, 0.3349], ["Ga", 0.9995, 0.5014, 0.9994], ["Ga", 0.1652, 0.8367, 0.9989], ["Ga", 0.0006, 0.9973, 0.0057], ["Ga", 0.1647, 0.3326, 0.0009], ["Ga", 0.3285, 0.6639, 0.9981], ["Ga", 0.3393, 0.1702, 0.9991], ["Ga", 0.5008, 0.5014, 0.001], ["Ga", 0.6641, 0.8265, 0.9981], ["Ga", 0.4986, 0.9953, 0.9997], ["Ga", 0.6689, 0.3342, 0.0004], ["Ga", 0.8284, 0.6638, 0.9995], ["Ga", 0.8326, 0.1674, 0.0002], ["N", 0.1666, 0.6695, 0.0127], ["N", 0.335, 0.0011, 0.0135], ["N", 0.1683, 0.1663, 0.0128], ["N", 0.332, 0.4999, 0.013], ["N", 0.4984, 0.8286, 0.0125], ["N", 0.5025, 0.3358, 0.0142], ["N", 0.666, 0.6665, 0.0142], ["N", 0.8317, 0.998, 0.0121], ["N", 0.6641, 0.1632, 0.0132], ["N", 0.8348, 0.5019, 0.0138], ["N", 0.9965, 0.8298, 0.0142], ["N", 0.9987, 0.3322, 0.014], ["Ga", 0.167, 0.6672, 0.0536], ["Ga", 0.3339, 0.0002, 0.0539], ["Ga", 0.1688, 0.1681, 0.0547], ["Ga", 0.3338, 0.5011, 0.054], ["Ga", 0.4993, 0.8323, 0.0535], ["Ga", 0.5007, 0.3339, 0.0544], ["Ga", 0.6669, 0.6668, 0.0543], ["Ga", 0.8312, 0.9994, 0.0543], ["Ga", 0.6654, 0.1661, 0.0541], ["Ga", 0.8337, 0.5005, 0.0542], ["Ga", 0.9996, 0.8309, 0.0549], ["Ga", 0.9997, 0.3337, 0.0544], ["N", 0.0, 0.5, 0.0677], ["N", 0.1667, 0.8333, 0.0677], ["N", 0.0, 0.0, 0.0677], ["N", 0.1667, 0.3333, 0.0677], ["N", 0.3333, 0.6667, 0.0677], ["N", 0.3333, 0.1667, 0.0677], ["N", 0.5, 0.5, 0.0677], ["N", 0.6667, 0.8333, 0.0677], ["N", 0.5, 0.0, 0.0677], ["N", 0.6667, 0.3333, 0.0677], ["N", 0.8333, 0.6667, 0.0677], ["N", 0.8333, 0.1667, 0.0677], ["Ga", 0.0, 0.5, 0.1087], ["Ga", 0.1667, 0.8333, 0.1087], ["Ga", 0.0, 0.0, 0.1087], ["Ga", 0.1667, 0.3333, 0.1087], ["Ga", 0.3333, 0.6667, 0.1087], ["Ga", 0.3333, 0.1667, 0.1087], ["Ga", 0.5, 0.5, 0.1087], ["Ga", 0.6667, 0.8333, 0.1087], ["Ga", 0.5, 0.0, 0.1087], ["Ga", 0.6667, 0.3333, 0.1087], ["Ga", 0.8333, 0.6667, 0.1087], ["Ga", 0.8333, 0.1667, 0.1087], ["N", 0.1667, 0.6667, 0.122], ["N", 0.3333, 1.0, 0.122], ["N", 0.1667, 0.1667, 0.122], ["N", 0.3333, 0.5, 0.122], ["N", 0.5, 0.8333, 0.122], ["N", 0.5, 0.3333, 0.122], ["N", 0.6667, 0.6667, 0.122], ["N", 0.8333, 1.0, 0.122], ["N", 0.6667, 0.1667, 0.122], ["N", 0.8333, 0.5, 0.122], ["N", 0.0, 0.8333, 0.122], ["N", 1.0, 0.3333, 0.122], ["Ga", 0.1667, 0.6667, 0.163], ["Ga", 0.3333, 1.0, 0.163], ["Ga", 0.1667, 0.1667, 0.163], ["Ga", 0.3333, 0.5, 0.163], ["Ga", 0.5, 0.8333, 0.163], ["Ga", 0.5, 0.3333, 0.163], ["Ga", 0.6667, 0.6667, 0.163], ["Ga", 0.8333, 1.0, 0.163], ["Ga", 0.6667, 0.1667, 0.163], ["Ga", 0.8333, 0.5, 0.163], ["Ga", 0.0, 0.8333, 0.163], ["Ga", 1.0, 0.3333, 0.163], ["N", 0.0, 0.5, 0.1764], ["N", 0.1667, 0.8333, 0.1764], ["N", 0.0, 0.0, 0.1764], ["N", 0.1667, 0.3333, 0.1764], ["N", 0.3333, 0.6667, 0.1764], ["N", 0.3333, 0.1667, 0.1764], ["N", 0.5, 0.5, 0.1764], ["N", 0.6667, 0.8333, 0.1764], ["N", 0.5, 0.0, 0.1764], ["N", 0.6667, 0.3333, 0.1764], ["N", 0.8333, 0.6667, 0.1764], ["N", 0.8333, 0.1667, 0.1764], ["Ga", 0.0, 0.5, 0.2173], ["Ga", 0.1667, 0.8333, 0.2173], ["Ga", 0.0, 0.0, 0.2173], ["Ga", 0.1667, 0.3333, 0.2173], ["Ga", 0.3333, 0.6667, 0.2173], ["Ga", 0.3333, 0.1667, 0.2173], ["Ga", 0.5, 0.5, 0.2173], ["Ga", 0.6667, 0.8333, 0.2173], ["Ga", 0.5, 0.0, 0.2173], ["Ga", 0.6667, 0.3333, 0.2173], ["Ga", 0.8333, 0.6667, 0.2173], ["Ga", 0.8333, 0.1667, 0.2173], ["N", 0.1667, 0.6667, 0.2307], ["N", 0.3333, 1.0, 0.2307], ["N", 0.1667, 0.1667, 0.2307], ["N", 0.3333, 0.5, 0.2307], ["N", 0.5, 0.8333, 0.2307], ["N", 0.5, 0.3333, 0.2307], ["N", 0.6667, 0.6667, 0.2307], ["N", 0.8333, 1.0, 0.2307], ["N", 0.6667, 0.1667, 0.2307], ["N", 0.8333, 0.5, 0.2307], ["N", 0.0, 0.8333, 0.2307], ["N", 1.0, 0.3333, 0.2307], ["H", 0.3333, 1.0, 0.252], ["H", 0.1667, 0.1667, 0.252], ["H", 0.3333, 0.5, 0.252], ["H", 0.5, 0.8333, 0.252], ["H", 0.6667, 0.6667, 0.252], ["H", 0.6667, 0.1667, 0.252], ["H", 0.8333, 0.5, 0.252], ["H", 0.0, 0.8333, 0.252], ["H", 1.0, 0.3333, 0.252], ["N", 0.6851, 0.1688, 0.672], ["O", 0.3914, 0.0317, 0.6817], ["O", 0.1094, 0.3818, 0.8088], ["O", 0.3166, 0.1542, 0.6281], ["O", 0.2108, 0.3047, 0.6733], ["N", 0.506, 0.2295, 0.8583], ["O", 0.1613, 0.3389, 0.9621], ["O", 0.2929, 0.0554, 0.7879], ["O", 0.0939, 0.6466, 0.8552], ["Nb", 0.6413, 0.3686, 0.8811], ["Nb", 0.3992, 0.6048, 0.8807], ["O", 0.1565, 0.8083, 0.6236], ["O", 0.0285, 0.3224, 0.8632], ["O", 0.825, 0.6848, 0.9617], ["N", 0.4734, 0.5947, 0.7976], ["Mg", 0.9897, 0.769, 0.9364], ["O", 0.7617, 0.5807, 0.8012], ["Nb", 0.332, 0.1175, 0.8784], ["Nb", 0.6775, 0.0112, 0.6928], ["O", 0.7126, 0.6757, 0.6714], ["N", 0.4986, 0.0328, 0.6251], ["O", 0.9635, 0.0098, 0.8454], ["Mg", 0.4865, 0.799, 0.9412], ["Nb", 0.3673, 0.6813, 0.717], ["Nb", 0.7706, 0.4304, 0.8208], ["O", 0.8203, 0.1751, 0.9616], ["N", 0.2744, 0.5546, 0.8435], ["N", 0.6646, 0.981, 0.7881], ["O", 0.3445, 0.816, 0.7875], ["Nb", 0.541, 0.3658, 0.9429], ["O", 0.8021, 0.3683, 0.8568], ["Nb", 0.8186, 0.0007, 0.8194], ["N", 0.0819, 0.7333, 0.6838], ["O", 0.2673, 0.3488, 0.7798], ["Nb", 0.0515, 0.2591, 0.7746], ["O", 0.2992, 0.8315, 0.7283], ["O", 0.846, 0.5008, 0.6698], ["N", 0.3289, 0.9821, 0.9056], ["Nb", 0.4995, 0.7866, 0.7882], ["N", 0.6668, 0.3401, 0.6298], ["O", 0.0607, 0.7676, 0.7702], ["N", 0.4983, 0.5012, 0.6297], ["Nb", 0.8498, 0.3245, 0.6535], ["O", 0.1458, 0.0221, 0.6776], ["O", 0.896, 0.1032, 0.894], ["Nb", 0.6974, 0.1351, 0.766], ["N", 0.4798, 0.5309, 0.8554], ["O", 0.6452, 0.8028, 0.9603], ["N", 0.3538, 0.4933, 0.7248], ["Nb", 0.4601, 0.2276, 0.7829], ["O", 0.1812, 0.1408, 0.8938], ["Mg", 0.8256, 0.2228, 0.8768], ["O", 0.6591, 0.2742, 0.7961], ["O", 0.3503, 0.7546, 0.8846], ["Nb", 0.0077, 0.6757, 0.6438], ["O", 0.3094, 0.6445, 0.9586], ["Nb", 0.6216, 0.6111, 0.8256], ["Nb", 0.1587, 0.1354, 0.6478], ["Nb", 0.0793, 0.4807, 0.8404], ["O", 0.4797, 0.3662, 0.8095], ["N", 0.0005, 0.4853, 0.9602], ["O", 0.4676, 0.2622, 0.9081], ["O", 0.329, 0.5761, 0.6781], ["Nb", 0.3279, 0.4885, 0.6442], ["O", 0.7825, 0.1119, 0.8405], ["Nb", 0.3057, 0.4114, 0.8207], ["O", 0.8809, 0.532, 0.7327], ["O", 0.2293, 0.2583, 0.8432], ["N", 0.687, 0.3474, 0.9608], ["N", 0.1606, 0.5634, 0.7196], ["Nb", 0.4686, 0.5131, 0.7578], ["O", 0.47, 0.9594, 0.9605], ["Nb", 0.9878, 0.5426, 0.7035], ["O", 0.0793, 0.2554, 0.733], ["O", 0.8643, 0.2191, 0.6249], ["O", 0.1867, 0.3195, 0.6235], ["O", 0.6536, 0.6003, 0.751], ["O", 0.7274, 0.2797, 0.9059], ["O", 0.307, 0.6133, 0.6226], ["O", 0.8564, 0.8087, 0.9145], ["Nb", 0.52, 0.1567, 0.6506], ["O", 0.4624, 0.326, 0.7525], ["Mg", 0.8464, 0.6331, 0.7626], ["O", 0.5164, 0.5025, 0.9623], ["Nb", 0.6962, 0.6919, 0.9308], ["N", 0.652, 0.5122, 0.9133], ["O", 0.5461, 0.7137, 0.9097], ["Nb", 0.8062, 0.8492, 0.6499], ["N", 0.9653, 0.0875, 0.7893], ["Nb", 0.1534, 0.4692, 0.94], ["O", 0.5167, 0.109, 0.7591], ["O", 0.0789, 0.7161, 0.9083], ["Nb", 0.2402, 0.8894, 0.7647], ["Nb", 0.3329, 0.0064, 0.9453], ["O", 0.7095, 0.5203, 0.851], ["O", 0.7234, 0.078, 0.7299], ["Nb", 0.1633, 0.3875, 0.7055], ["Nb", 0.2045, 0.797, 0.8808], ["O", 0.5092, 0.8403, 0.6948], ["O", 0.2019, 0.9884, 0.7338], ["N", 0.3739, 0.1865, 0.9603], ["N", 0.994, 0.0022, 0.6288], ["N", 0.4819, 0.7301, 0.7515], ["O", 0.9903, 0.5091, 0.6258], ["N", 0.8564, 0.6902, 0.6283], ["O", 0.9962, 0.3671, 0.916], ["N", 0.8112, 0.9728, 0.6782], ["O", 0.9497, 0.4907, 0.8109], ["N", 0.9864, 0.3725, 0.6837], ["Nb", 0.2258, 0.9223, 0.6996], ["Nb", 0.8375, 0.3244, 0.9413], ["O", 0.8883, 0.2828, 0.7694], ["O", 0.2257, 0.951, 0.857], ["O", 0.6771, 0.837, 0.6249], ["O", 0.5344, 0.3535, 0.676], ["Nb", 0.6488, 0.4929, 0.654], ["Nb", 0.043, 0.1502, 0.872], ["N", 0.6852, 0.8019, 0.8259], ["O", 0.2715, 0.4805, 0.9065], ["N", 0.161, 0.8774, 0.961]]}, "definitions": "The barrier for holes is the channel's valence edge less the insulator's, and that for electrons is the insulator's conduction edge less the channel's. By our own rule, the glass's valence edge passes over one filled level for every 20 anions, which in oxides usually puts it 0.2 to 0.7 eV under the highest, and with nitrogen can put it further. Its conduction edge passes over up to as many empty levels that are spread over fewer than ten atoms.", "run_times": ["r²SCAN and HSE06 on the channel's crystal (4 atoms): 11 s on 16 vCPUs (Intel Xeon).", "melt, quench and vibrations of the glass with PET-MAD, 6 runs (104 atoms): 1,866 to 2,511 s each on 4 vCPUs (AMD EPYC).", "r²SCAN relaxation of the glass in the DFT code, 6 runs (104 atoms): 157 to 691 s each on 16 vCPUs (AMD EPYC, Intel Xeon).", "levels of the glass in the DFT code, once with HSE06 and twice with dielectric-dependent PBE0, 6 runs (104 atoms): 271 to 419 s each on 16 vCPUs (AMD EPYC, Intel Xeon).", "melt and quench of the insulator on the channel with PET-MAD, 10 runs (288 atoms): 889 to 1,727 s each on 16 vCPUs (AMD EPYC, Intel Xeon).", "r²SCAN relaxation of the stack in the DFT code, 10 runs (378 atoms): 453 to 1,367 s each on 16 vCPUs (AMD EPYC, Intel Xeon)."]}